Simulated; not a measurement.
{"formula": "CsAu2F7", "space_group": "C2/c", "property": "point defect", "of": {"defect": "Cs on Au's site"}, "method": {"name": "r²SCAN supercell at one k-point, searched from several starting structures in PBEsol, corrected for its size, and set against HSE06's band edges", "program": "VASP 6.6.1, with our DFT code for the band edges and the permittivity, and pydefect 0.10.1 for the correction"}, "notes": ["Charges from +4 to −2 were calculated, in a supercell of 80 atoms whose images lie 11.5 Å apart. There, at one mean-value k-point, away from Γ, VASP relaxed 24 defect structures with PBEsol, and then, with r²SCAN, the best at each charge that the defect held. A relaxation stops, often at its first step in the second functional, once it is predicted to gain under 4 meV more in the first or 8 meV in the second, and that gain is counted. One that runs out of steps may have up to 50 meV left. The size correction (after Kumagai and Oba) uses a static permittivity of 4.0 to 5.3 by axis.", "The band edges are HSE06's, by our DFT code, 4.0 eV apart. Aligned by the mean electrostatic potential, HSE06's valence-band top lies 1.06 eV below r²SCAN's, and its conduction-band bottom 0.64 eV above r²SCAN's, whose gap is 2.30 eV with the supercell's settings. These values leave out spin–orbit coupling, which narrows the ground state's gap by 0.13 eV. Unless it is said below, a deep level stays put while those edges move, so its depth changes by that edge's shift.", "Each charge's spin was chosen at a k-point that splits degenerate levels, and in PBEsol unless another came close there, so a higher one may be the true one. Only the nearest neighbours are listed, so longer bonds may be left out.", "The remaining notes are on the crystal's structure and ground state.", "In our tests on compounds of Rh, Ir, Pd, Pt or Au with oxygen or a halogen, the gap in r²SCAN was typically 30 to 50% narrower than HSE06's, which may itself be too wide.", "With spin–orbit coupling a gap in r²SCAN is usually too narrow, so it needn't be nearer the real one than the gap without."], "caution": "Some of these results are doubtful; see the notes after them.", "structure": {"cell": {"a": 11.452, "b": 10.803, "c": 7.464, "beta": 125.14}, "sites": [["Cs", "4e", 0, 0.193, 0.25], ["Au", "8f", 0.1868, 0.3999, 0.8533], ["F", "4e", 0, 0.6805, 0.25], ["F", "8f", 0.1322, 0.0333, 0.0486], ["F", "8f", 0.1421, 0.453, 0.4478], ["F", "8f", 0.2328, 0.2509, 0.7628]], "relaxed_in": "r²SCAN", "starting_structure": "a calculated one from the Materials Project"}, "values": {"stable_charges": null, "transition_levels": null, "formation_energy_with_fermi_level_at_valence_band_top_eV": null, "formation_energy_with_fermi_level_in_mid_gap_eV": null}, "ground_state": {"method": "r²SCAN", "program": "our DFT code", "energy_above_hull_meV_per_atom": 0, "magnetic_order": "none"}, "notes_on_the_results": {"notes": ["The defect's levels aren't settled, since at a charge of +4, +2, +1, 0 and −1 a run didn't finish or didn't settle, and at a charge of −2 the whole cell rearranged. Started from the same rearrangement, the perfect supercell gains nothing that matters in PBEsol, so the rearrangement is the defect's own, and reaches too far for this cell.", "The study goes on without counting those runs of the defect, so none of the numbers below is settled. That leaves no calculated state at a charge of +2 and −2, though one there may be stable. It may lie far lower, so any formation energy below may be far too high, and any charge beyond those that were calculated is a guess. As the Fermi level rises through the gap, the defect's charge goes from +3 to +1, then −1. (+3/+1) isn't settled: at a charge of +2, a state that holds its electron may be missing. Whatever that state's energy, the charges +3 and +1 cross 0.24 eV above the valence-band top and 3.77 eV below the conduction-band bottom. The charge of +1 may not be stable at all, since the state at a charge of +2 may lie lower. (+1/−1) lies 1.36 eV above the valence-band top and 2.65 eV below the conduction-band bottom. It takes more than one electron at once (negative U), and there the charge 0 lies 0.71 eV higher.", "At a charge of −1, with one unpaired electron and 84% of the atoms' spin on two F and one Au, it has 6 F at 2.63 to 3.06 Å, where Au had 6 F at 1.90 to 2.95 Å, and lies 0.4 Å off the site, and 3 F atoms have moved 1.1 to 1.4 Å away from the defect's site. At a charge of +1, with three unpaired electrons and 73% of the atoms' spin on three F and two Au, it has 7 F at 2.56 to 3.11 Å, where Au had 6 F at 1.90 to 2.95 Å, and 2 F atoms have moved 1.2 to 1.4 Å away from the defect's site. At a charge of +3, with one unpaired electron and 53% of the atoms' spin on one F, it has 5 F at 2.50 to 2.89 Å, where Au had 5 F at 1.90 to 2.82 Å (of which 1 F is now 3.07 Å away), and lies 0.3 Å off the site, and 2 F atoms have moved 1.4 to 1.7 Å off their sites.", "Formation energy, not settled: 3.44 eV with the Fermi level in mid-gap (2.24 eV at the valence-band top and 1.44 eV at the conduction-band bottom), under the conditions of growth that favour the defect most, with chemical potentials, counted from the elements at 0 K, of −6.05 eV for Cs and −1.38 eV for Au, in equilibrium with F₂ gas at 1000 K and 1 bar and solid CsAuF₄ from the Materials Project. Under the conditions that favour it least, it costs 0.84 eV more.", "At a charge of +4, +2, +1, 0, −1 and −2 at least one starting structure didn't settle, or rearranged the whole cell, and is left out.", "These further numbers aren't settled. A state at a charge of −2 isn't counted, since the whole cell rearranged. If it is counted, then by r²SCAN's own states, at +4, +3, +1, 0, −1 and −2, (−1/−2) lies 1.94 eV above the valence-band top. The formation energy in mid-gap is then 3.37 eV, under the conditions of growth that favour the defect most."], "on_the_method": {"known_error": "This sort of defect wasn't checked systematically, but donors' levels deeper than 0.1 eV were 0.4 eV from measured ones on average, and anion vacancies' 0.6 eV; formation energies were 0.5 eV off for Schottky and Frenkel pairs, nearly all in halides, and a like calculation of neutral oxygen vacancies was 0.8 eV off."}}, "run_times": {"this_property": ["Our DFT code, r²SCAN single point (20 atoms, 3×3×3 k-mesh): 12 s on 4 vCPUs (Intel Xeon).", "Our DFT code, HSE06 single point with band energies (20 atoms, 3×3×3 k-mesh, bands at 6 k-points): 2.6 min on 16 vCPUs (AMD EPYC).", "Our DFT code, r²SCAN single point with band energies (20 atoms, 48 k-points, bands at 4 k-points): 27 s on 4 vCPUs (Intel Xeon).", "Our DFT code, r²SCAN DFPT Γ-point phonons, permittivity and Born charges with their ground state (20 atoms, 45 k-points, further k-points of its own for the field's response): 76 s on 16 vCPUs (AMD EPYC).", "pydefect, finite-size charge corrections, 20 runs: 1 to 4 s each on 4 vCPUs, summing to 55 s.", "Its runs, timed or not, include those on the perfect crystal, and any on an element, but not those behind its hull of competing phases."]}}